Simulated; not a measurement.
{"step": "RuCl4* → RuCl3* + Cl*", "covered_by": "Ru*, 16 in the cell, or 16.5 a nm²", "face": "CsCl-type RuSi(110)", "about": "Part of a network of reactions for the thermal atomic layer deposition of RuSi on itself. The slab was cut from the crystal at rev-vdW-DF2's lattice (a = 2.931 Å), and is 6.3 Å thick, with its lowest 50% of atoms held and Ru and Si outermost. In rev-vdW-DF2 it had the lowest surface energy of 8 endings of 5 low-index faces that aren't polar, each in its smallest cell, at chemical potentials midway between those of the film's equilibria with its two neighbouring solids. In rev-vdW-DF2's tests of this slab with Cl, CO and an adatom, a finer k-mesh than the energies' moved an energy of adsorption by up to 0.03 eV (1.5%), a wider cell (where the site was the same) by 0.02 eV (1.1%), and more held layers by 0.04 eV (2.2%), where the percentages are of those energies' mean size. The film is taken to be this form of the crystal, though it may grow in another, or be amorphous.", "method": "Plane-wave PAW DFT in our DFT code. rev-vdW-DF2 made the structures and vibrations, from starts that learned potentials proposed, and r²SCAN+rVV10, optB88-vdW and RPBE are single points on those structures. optB88-vdW is close kin to rev-vdW-DF2, so their agreement shows little. RPBE has no dispersion, so it binds large fragments too weakly, to the slab and to each other. A star marks what is adsorbed. Energies are electronic, with no zero-point energy unless they say so. PET-MAD ran with D3 dispersion. The slab is Ru32Si32, with its lowest 32 atoms held, in a cell of 0.97 nm² by 25 Å, with a dipole correction. Its k-mesh is 2×2 shifted for structures and 3×3 for energies, which are extrapolated from a Gaussian smearing of 0.2 eV. Each energy had a search for lower electronic states. rev-vdW-DF2's also tested for a magnet, and the other methods have spin only where it found one. But r²SCAN+rVV10, which favours magnets, was tried with spin on this layer in any case. In a bond or a structure the slab's atoms are marked (s) and the layer's (l), and z is from the slab's highest atom under the layer alone. Atoms count as bonded within 1.22 times the sum of their covalent radii plus 0.1 Å, and hollows of different stacking aren't told apart. Wavenumbers are with the slab held still, so by the reduced mass the stretch of a bond to one of its atoms is too low, by up to about half where that atom is much the lighter. The layer is held still too, so the stretch of a heavy atom's bond to one of its light atoms can be several times too low. The layer serves as the surface. Its atoms stay near their places in the lowest arrangement found in which all touch the slab, and none of the slab's moves by over about 1.8 Å. Each energy is taken against that layer alone. Whatever the equation names is added to the whole layer. Whether such a layer would form, or last at a process's temperature, isn't tested here. Each reactant and product is at its lowest found, in a cell of its own with the whole layer.", "the_layer_alone_in_rev-vdW-DF2": {"copies_by_their_bonds": {"Ru to 2 Ru and 2 Si": 8, "Ru to 2 Ru": 8}, "contacts_of_bonding_length_between_copies": {"Ru–Ru": 44}}, "search": "The learned potential PET-MAD began 18 scans and 40 guesses with the bonds half made, and refined the lowest. DFT tried 3 of its lowest paths, and a lower one may exist. Moves between sites are taken to be faster than the step.", "known_errors": ["Against 15 barriers of small molecules on Ru, Rh, Ir and NiAl, derived from measurements (three are those of functionals that match molecular beams, one of them RPBE), the mean absolute error was 0.41 eV (46% of the mean size) in rev-vdW-DF2, 0.50 (55%) in r²SCAN+rVV10, 0.35 (39%) in optB88-vdW and 0.16 (18%) in RPBE. On average rev-vdW-DF2 put the 7 from the gas 0.56 eV (77%) too low, the 5 splittings on the surface 0.29 eV (31%) too low and the 3 recombinations 0.28 eV (22%) too high. In rev-vdW-DF2, 29 differences between them of over 0.2 eV (0.87 on average) were 58% off, and 86% had the right sign. So rev-vdW-DF2 missed our pass mark (0.2 eV and 25%, with differences under 50% off and 85% right in sign). RPBE met it. Trends between faces are barely tested. No measured case had a halogen, a precursor or a large ligand, or was on Mo or a silicide.", "In all 26 whole reactions that were checked against tabulated enthalpies (of metal halides, carbonyls and RuO₄), all four methods put the way from the gaseous precursor to the film too far uphill, by a mean 1.6 to 1.9 eV a molecule (47% to 57% of the mean size). Their spread doesn't show this error, and how it's shared among the steps is unknown.", "That check is of clean faces. Among spectators only two values were checked, water's binding among O on Ru and CO's barrier to burning among O on Rh (with 0.44 of a layer, against the measured 0.5), and the mean absolute error was 0.18 eV (20% of the mean size) in rev-vdW-DF2, 0.33 (37%) in r²SCAN+rVV10, 0.18 (21%) in optB88-vdW and 0.27 (30%) in RPBE. These are too few for a pass.", "A lower arrangement may exist. A fragment that is no step's reactant has seldom had such a start.", "Of 161 random states and tops on covered faces, a search twice as long from another seed found one lower by over 0.1 eV for 29 (18%), by 1.12 eV at most, and only a higher one for 25. It found one for 1 of the 2 that had none.", "In 14 random cases with no spin in the narrower cells, VASP's r²SCAN+rVV10 gave the saddles' heights over their two ends within 0.008 eV of this program's on average (1.0% of their mean size), and 0.04 eV at worst."], "outcome": "The top is a saddle that was converged on DFT's forces, with a negative curvature along its mode. DFT relaxations from its two sides gave the structures before and after it. Those could stop at 0.05 eV/Å, so either may be a shelf and no true minimum.", "top_above_the_reactants_eV": {"covered": {"rev-vdW-DF2": 0.08, "r²SCAN+rVV10": 0.07, "optB88-vdW": 0.06, "RPBE": 0.05, "range": "0.03 eV, of values near zero (0.02 eV without RPBE)"}, "clean": {"rev-vdW-DF2": 0.36, "r²SCAN+rVV10": 0.35, "optB88-vdW": 0.39, "RPBE": 0.33}}, "top_above_the_free_molecule_eV": {"covered": {"rev-vdW-DF2": -7.04, "r²SCAN+rVV10": -7.81, "optB88-vdW": -6.92, "RPBE": -4.87, "range": "2.94 eV, 44% of their mean size (0.89 eV without RPBE)", "signs": "agree"}, "clean": {"rev-vdW-DF2": -3.98, "r²SCAN+rVV10": -4.25, "optB88-vdW": -3.88, "RPBE": -2.01}}, "rise_of_the_top_from_the_clean_face_eV": {"rev-vdW-DF2": -3.06, "r²SCAN+rVV10": -3.55, "optB88-vdW": -3.05, "RPBE": -2.86, "range": "0.69 eV, 22% of their mean size (0.50 eV without RPBE)", "signs": "agree"}, "rates": {"about": "By transition-state theory, at kT/h over the highest in free energy of the top and the two sides, with no tunnelling, diffusion or count of equivalent paths. Where two fragments meet, a constant is per site, and is to be multiplied by both coverages. The adsorbate's atoms vibrate harmonically on a rigid slab, with imaginary modes and those under 50 cm⁻¹ raised to that, which understates the entropy of what is loosely bound. They leave out the layer's own vibrations and the entropy of its arrangements. The products apart have no energy here, so no rise to them is counted.", "°C": [200, 300, 400], "forward": {"rev-vdW-DF2_zero_point_change_to_the_top_eV": -0.01, "rev-vdW-DF2_prefactor_over_the_top_at_300_°C_per_s": "5.4e+12", "log10_rate_constant_per_s": {"rev-vdW-DF2": [12.0, 12.2, 12.3], "r²SCAN+rVV10": [12.0, 12.2, 12.3], "optB88-vdW": [12.2, 12.3, 12.4], "RPBE": [12.3, 12.4, 12.5], "range": [0.3, 0.2, 0.2], "range_without_RPBE": [0.2, 0.1, 0.1]}}, "from_the_gas": {"about": "Of an ideal gas that is trapped at every collision, and then either leaves or takes this step, on 15 sites a nm².", "collisions_per_site_and_s_at_10_Pa": [5200.0, 4700.0, 4300.0], "log10_chance_per_collision": {"rev-vdW-DF2": [0.0, 0.0, 0.0], "r²SCAN+rVV10": [0.0, 0.0, 0.0], "optB88-vdW": [0.0, 0.0, 0.0], "RPBE": [0.0, 0.0, 0.0], "range": [0.0, 0.0, 0.0], "range_without_RPBE": [0.0, 0.0, 0.0]}}}, "in_rev-vdW-DF2": {"apart": {"RuCl4*": "Ru to 4 Ru; Cl to 2 Ru (×2); Cl to 1 Ru (×2)", "Cl*": "Cl to 2 Ru"}, "along_the_path": {"before": {"eV_against_the_top_on_the_structures_mesh": -0.08, "parting_Ru1–Cl4_Å": 2.53, "bonded": "Ru to 4 Ru; Cl to 1 Ru (×2); Cl to 2 Ru (×2)"}, "top": {"eV_against_the_top_on_the_structures_mesh": 0.0, "parting_Ru1–Cl4_Å": 3.2, "bonded": "Ru to 4 Ru; Cl to 1 Ru (×2); Cl to 3 Ru; Cl to 2 Ru"}, "after": {"eV_against_the_top_on_the_structures_mesh": -0.01, "parting_Ru1–Cl4_Å": 3.44, "bonded": "Ru to 4 Ru; Cl to 1 Ru (×2); Cl to 3 Ru; Cl to 2 Ru"}}, "at_the_top": {"bonds_to_the_slab_Å": {"Ru1–Ru(l)": [2.58, 2.61, 2.61, 2.65], "Cl2–Ru(l)": [2.38], "Cl3–Ru(l)": [2.38], "Cl4–Ru(l)": [2.35, 2.4, 2.83], "Cl5–Ru(l)": [2.36, 2.42]}, "own_bonds_Å": {"Ru1–Cl2": 2.44, "Ru1–Cl3": 2.43, "Ru1–Cl5": 2.71}, "bader_charge_e": -1.3, "bader_charges_e": {"Ru1": 0.4, "Cl2": -0.45, "Cl3": -0.45, "Cl4": -0.41, "Cl5": -0.4}, "work_function_eV": {"the_layer_alone": 5.37, "with_it": 5.08}, "wavenumbers_cm-1": "37i 66 70 90 101 123 149 157 182 191 205 221 227 248 258", "structure_Å": "Ru1 0.00 0.00 3.93; Cl2 -0.29 -2.36 4.47; Cl3 0.11 2.37 4.48; Cl4 -3.18 0.27 4.21; Cl5 2.68 -0.09 4.33; Ru(l) 1.76 -1.10 2.34; Ru(l) -0.76 -1.26 1.77; Ru(l) -1.86 1.06 2.36; Ru(l) 0.67 1.23 1.75; Ru(l) -0.22 -3.80 2.58; Ru(l) 0.15 3.78 2.57; Ru(l) -3.38 -1.14 2.34; Ru(l) -4.43 1.27 1.88; Ru(l) 3.25 1.09 2.37"}}, "notes": ["Each method takes the free molecule at its own lowest spin, with 0 unpaired electrons in rev-vdW-DF2, but 4 in r²SCAN+rVV10. On the surface they all began from rev-vdW-DF2's spin, so one that favours another may bind it too weakly, by up to several tenths of an eV."], "doubts": ["Some of these results are doubtful; see the notes after them."], "notes_on_the_results": {"doubts": ["RuCl4* had the program's warning on its electronic state: changed order, unconfirmed state.", "In rev-vdW-DF2 1 of 5 starts of RuCl4* didn't stay as they were. The lowest of those became RuCl3* + Cl*, 0.04 eV above the given state, which may be short-lived.", "On PET-MAD 61 of 112 starts of RuCl4* broke up, so it may split as it lands. Its state is only the lowest that stayed whole.", "Cl* moves distant atoms of the slab or the layer by up to 0.45 Å, so its energy may include a change of the face itself.", "Cl* had the program's warning on its electronic state: changed order, unconfirmed state.", "The top had the program's warning on its electronic state: changed order, unconfirmed state.", "The layer alone has a moment in r²SCAN+rVV10 that differs from rev-vdW-DF2's by over 2 μB, so that energy may include the slab's own magnetism.", "The layer alone had the program's warning on its electronic state: lower energy magnetic state, saddle point, unconfirmed state."]}, "run_times": ["a search for a fragment's layers with the learned potential PET-MAD (84 atoms): 1,444 s on 16 vCPUs (AMD EPYC).", "anneals by molecular dynamics, and relaxations with a learned potential, and not DFT (80 atoms): 125 s on one shared H100.", "relaxations with a learned potential, and not DFT (80 atoms): 1 s on one shared H100.", "rev-vdW-DF2 relaxation of a slab in our DFT code, 5 runs (80 atoms): 96 to 271 s each on 16 vCPUs (AMD EPYC, Intel Xeon).", "rev-vdW-DF2 single point on a slab in our DFT code, with a search for lower electronic states, 4 runs (80 to 85 atoms): 61 to 662 s each on 16 vCPUs (AMD EPYC, Intel Xeon).", "a search for a fragment's poses with the learned potential PET-MAD (85 atoms): 840 s on 16 vCPUs (AMD EPYC).", "a search for a step's saddles with the learned potential PET-MAD (85 atoms): 706 s on 16 vCPUs (Intel Xeon).", "rev-vdW-DF2 search for a saddle and its ends in our DFT code, with the learned potential PET-MAD choosing the steps (85 atoms): 734 s on 16 vCPUs (AMD EPYC).", "r²SCAN+rVV10 single point on a slab in our DFT code, with a search for lower electronic states, 4 runs (80 to 85 atoms): 137 to 3,684 s each on 16 vCPUs (AMD EPYC, Intel Xeon).", "optB88-vdW single point on a slab in our DFT code, with a search for lower electronic states, 2 runs (80 to 85 atoms): 104 to 191 s each on 16 vCPUs (Intel Xeon).", "RPBE single point on a slab in our DFT code, with a search for lower electronic states, 2 runs (80 to 85 atoms): 46 to 57 s each on 16 vCPUs (AMD EPYC, Intel Xeon).", "rev-vdW-DF2 force constants of an adsorbate by finite differences in our DFT code (85 atoms): 1,052 s on 16 vCPUs (Intel Xeon)."]}